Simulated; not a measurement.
{"formula": "Pd2PtSb", "space_group": "P4/mmm", "property": "electric field gradients and quadrupole couplings", "method": {"name": "r²SCAN", "program": "our DFT code", "known_error": "These runs use's own PAW data, which differ from the ground state's."}, "notes": ["The gradients are for atoms at rest. Vzz is the tensor's principal value of largest size. A coupling is the size of eQVzz/h, for the isotope's tabulated quadrupole moment Q (Stone, IAEA, INDC(NDS)-0833, 2021).", "Spin–orbit coupling is left out, which can move the gradients at and beside Pt and Sb. In our tests it moved some heavy elements' by next to nothing, and Bi's in Bi₂Se₃ by over half.", "We haven't compared a gradient at Pt with measurement, so the known error doesn't cover it."], "caution": "Some of these results are doubtful; see the notes after them.", "structure": {"cell": {"a": 4.018, "c": 4.055}, "sites": [["Pd", "2e", 0, 0.5, 0.5], ["Pt", "1a", 0, 0, 0], ["Sb", "1c", 0.5, 0.5, 0]], "relaxed_in": "r²SCAN", "starting_structure": "a calculated one from the Alexandria database"}, "values": {"sites": {"Pd": {"Vzz_1e21_V_per_m2": -10.1, "asymmetry": 0.06, "isotope": "105Pd", "quadrupole_coupling_size_MHz": 161, "highest_NQR_line_MHz": 48.3}, "Pt": {"Vzz_1e21_V_per_m2": -20.4, "asymmetry": 0.0, "Vzz_axis": "along c"}, "Sb": {"Vzz_1e21_V_per_m2": 1.81, "asymmetry": 0.0, "isotope": "121Sb", "quadrupole_coupling_size_MHz": 23.8, "highest_NQR_line_MHz": 7.13}}}, "ground_state": {"method": "r²SCAN", "program": "our DFT code", "energy_above_hull_meV_per_atom": 86, "magnetic_order": "none"}, "notes_on_the_results": {"notes": ["By Löwdin's projections in our DFT code, Pt's d orbitals hold 9.12 electrons, and dxy + dx²−y² − (dxz + dyz)/2 − dz² is −0.07, with z along the axis of Vzz. These counts move charge from anions to cations, so they compare only between sites with like neighbours, and to about 0.03 electron. A positive imbalance makes Vzz more positive, but uneven p orbitals, which aren't counted, often outweigh it.", "The gradient at Pd and Pt is what is left of large parts that cancel. In our repeats of gradients over 0.3 × 10²¹ V/m² that passed our other checks, our DFT code's and VASP's sizes differed by over a quarter at 3 of 36 sites of Pd.", "At Pd and Sb, a coarser mesh of k-points may change the gradient by up to a quarter, or by 0.04 × 10²¹ V/m² where it is small."]}, "run_times": {"this_property": ["Our DFT code, r²SCAN single point with electric field gradients (4 atoms, 14,896 k-points): 2.7 min on 4 vCPUs (Intel Xeon).", "Our DFT code, r²SCAN single point with electric field gradients on a coarser k-mesh as a check (4 atoms, 5,600 k-points): 16 s on 4 vCPUs (AMD EPYC).", "Our DFT code, r²SCAN single point (4 atoms, 3,136 k-points): 12 s on 4 vCPUs (AMD EPYC).", "Together these used 13 vCPU-minutes."]}}